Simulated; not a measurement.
{"formula": "CuMnCr4S8", "space_group": "F-43m", "property": "magnetic ground state among collinear orders", "method": {"name": "r²SCAN", "program": "dft", "known_error": "On metals of V to Ni other than oxides and halides in our tests, it told rightly whether a magnet has a net moment or is an antiferromagnet in 82 of 96, made strong magnets' net moments 14% too large on average, and gave moments to 13 of 22 that have no magnetic order. Its competing phases and elements may have used one too. Put on one zero, their energies agreed within 0.13 meV per atom in nine of ten, but about one magnetic run in fifty ended in another state."}, "notes": ["The moments are spins alone, and a site's is that within a sphere whose radius is about 0.4 of its atom's shortest bond.", "A label such as S1 counts that element's sites, in the structure's order.", "The polarisation is averaged over about 0.1 eV.", "Without a U, r²SCAN can turn an insulating sulfide or selenide with moments into a metal, as r²SCAN did GaV₄S₈ in our tests, though most such metals had no gap in HSE06 either.", "r²SCAN can give a metal moments that are too large, or that the real one lacks, and can choose the wrong order."], "caution": "Some of these results are doubtful; see the notes after them.", "structure": {"cell": {"a": 9.978}, "sites": [["Cu", "4a", 0, 0, 0], ["Mn", "4c", 0.25, 0.25, 0.25], ["Cr", "16e", 0.6271, 0.6271, 0.6271], ["S", "16e", 0.3854, 0.3854, 0.3854], ["S", "16e", 0.8673, 0.8673, 0.8673]], "relaxed_in": "r²SCAN", "starting_structure": "a calculated one, made by putting other elements into a structure from the Materials Project or the Crystallography Open Database and relaxing it with the learned potential PET-OMat"}, "values": {"magnetic_order": "ferromagnetic", "kind_of_order_is_decided_in_this_method": true, "net_moment_μB_per_formula_unit": 16.0, "magnetisation_T": 0.75, "site_moments_μB": {"Cu": -0.18, "Mn": 4.0, "Cr": 2.8, "S1": -0.09, "S2": -0.12}, "spin_polarisation_at_fermi_level_percent": 100, "whole_band_gap_of_the_insulating_spin_eV": 1.56, "list_of_orders": [{"order": "parallel spins", "energy_meV_per_magnetic_atom": 0}, {"order": "spins opposed in half of the Cr–Cr pairs at 3.47 Å, half at 3.59 Å and 1/4 of the Cr–Mn pairs at 4.14 Å", "energy_meV_per_magnetic_atom": 29}, {"order": "spins opposed in half of the Cr–Cr pairs at 3.47 Å, none at 3.59 Å and 1/4 of the Cr–Mn pairs at 4.14 Å", "energy_meV_per_magnetic_atom": 30}, {"order": "Cr opposed to Mn (spins opposed in none of the Cr–Cr pairs at 3.47 Å, none at 3.59 Å and all of the Cr–Mn pairs at 4.14 Å)", "energy_meV_per_magnetic_atom": 46}]}, "ground_state": {"method": "r²SCAN", "program": "dft", "energy_above_hull_meV_per_atom": 5}, "notes_on_the_results": {"notes": ["By their coarse meshes of k-points, the list's energies can be several meV off.", "This is the lowest state found from ten collinear starts. The list's distances and energies, per Mn or Cr atom, are from rougher runs with fewer k-points, on the structure relaxed from parallel spins. With the two compared states relaxed and with the full k-points, the best other state lies 24 meV per Mn or Cr atom higher. The list leaves out further states, from +38 up.", "The Mn ions lie on a symmetry axis and, by a rough count from the net moment, may have their d level partly filled, and no run started from a Jahn–Teller distortion that alternates from ion to ion. So r²SCAN could have missed a gap that needs such a distortion, or an order of the orbitals or charges.", "The ground state's Fermi level lies about 0.3 eV below a gap of about 0.9 eV, with 1 hole between them for every 14 atoms. It is a half-metal, with its gap in the minority spin."]}}